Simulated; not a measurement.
{"formula": "Cr(N2H5)2(SO4)2", "space_group": "P-1", "property": "electronic permittivity and Born charges", "method": {"name": "HSE06 perturbation theory, with the ions held, on the structure from r²SCAN+rVV10, in its magnetic order", "program": "dft", "known_error": "In our tests of HSE06 on 15 magnetic insulators, beside four in which it gave no value or didn't finish, the electronic permittivity was typically 6% from the measured one, and no crystal's mean error was much over 10%, except in two compounds of Eu, whose values were 20 and 51% too high, but no tested crystal was molecular or hydrogen-bonded or was made of layers or chains."}, "notes": ["The indices and the reflectance, at normal incidence, hold well below the gap and above the vibrations, and the polarisability is by Clausius and Mossotti's relation. A single permittivity is a mean over directions, and the single index and the reflectance follow from the mean electronic permittivity. The principal indices are listed lowest first, and the birefringence is their spread.", "Tensors have x along a and y in the plane of a and b, and a Born tensor is that of the atom at its site's listed position, with a row for each direction of the field. An element's sites are numbered in the structure's order.", "The structure's stability wasn't tested in HSE06.", "The remaining notes are on the crystal's structure and ground state.", "Without a U, the gap in r²SCAN+rVV10 of a compound with moments on an open d shell can be several times too narrow.", "r²SCAN+rVV10 can choose the wrong magnetic order, or give one to a crystal that really has none."], "structure": {"cell": {"a": 5.473, "b": 5.623, "c": 7.176, "alpha": 92.65, "beta": 103.06, "gamma": 97.25}, "sites": [["Cr", "1a", 0, 0, 0], ["N", "2i", 0.0738, 0.8249, 0.2579], ["N", "2i", 0.2769, 0.6803, 0.279], ["H", "2i", 0.083, 0.2872, 0.7256], ["H", "2i", 0.1238, 0.9413, 0.3784], ["H", "2i", 0.2456, 0.5574, 0.1632], ["H", "2i", 0.2929, 0.5936, 0.4053], ["H", "2i", 0.4442, 0.7954, 0.2866], ["S", "2i", 0.3412, 0.7417, 0.7731], ["O", "2i", 0.1307, 0.7241, 0.8782], ["O", "2i", 0.2938, 0.5212, 0.6413], ["O", "2i", 0.3283, 0.9553, 0.6603], ["O", "2i", 0.4131, 0.2443, 0.0887]], "relaxed_in": "r²SCAN+rVV10", "starting_structure": "a measured one from the Crystallography Open Database"}, "values": {"electronic_permittivity": 2.58, "refractive_index": 1.61, "principal_refractive_indices": [1.592, 1.604, 1.625], "birefringence": 0.033, "reflectance_below_the_gap": 0.054, "electronic_polarisability_Å3_per_formula_unit": 17.5, "electronic_permittivity_tensor": [[2.64, -0.02, 0], [-0.02, 2.55, -0.02], [0, -0.02, 2.56]], "born_charges_e": [{"site": "Cr", "mean": 2.05, "tensor": [[2.32, -0.32, -0.1], [-0.1, 1.93, -0.02], [0.01, 0.3, 1.9]]}, {"site": "N1", "mean": -0.48, "tensor": [[-0.33, -0.26, 0.01], [-0.27, -0.47, 0.18], [0.03, 0.07, -0.65]]}, {"site": "N2", "mean": -0.45, "tensor": [[-0.25, -0.18, -0.02], [-0.29, -0.5, 0.06], [0.07, 0.15, -0.58]]}, {"site": "H1", "mean": 0.5, "tensor": [[0.57, 0.31, -0.03], [0.39, 0.65, -0.06], [-0.05, -0.05, 0.28]]}, {"site": "H2", "mean": 0.38, "tensor": [[0.26, 0.01, 0.05], [-0.02, 0.28, -0.04], [0.06, 0.07, 0.59]]}, {"site": "H3", "mean": 0.47, "tensor": [[0.4, -0.07, -0.11], [-0.06, 0.56, 0.09], [-0.04, 0.05, 0.44]]}, {"site": "H4", "mean": 0.56, "tensor": [[0.23, 0.06, -0.07], [0.03, 0.32, -0.18], [-0.16, -0.3, 1.14]]}, {"site": "H5", "mean": 0.6, "tensor": [[0.69, 0.45, 0.07], [0.46, 0.83, 0.06], [-0.01, 0.02, 0.29]]}, {"site": "S", "mean": 3.56, "tensor": [[3.73, 0.1, 0.05], [-0.24, 3.4, 0.16], [-0.22, 0.02, 3.56]]}, {"site": "O1", "mean": -1.58, "tensor": [[-2.22, 0.16, 0.77], [0.13, -1.14, -0.16], [0.75, -0.14, -1.38]]}, {"site": "O2", "mean": -1.6, "tensor": [[-1.14, -0.1, 0.07], [-0.01, -1.87, -0.46], [0.17, -0.45, -1.79]]}, {"site": "O3", "mean": -1.51, "tensor": [[-1.13, -0.23, -0.04], [-0.08, -1.95, 0.43], [-0.02, 0.52, -1.46]]}, {"site": "O4", "mean": -1.47, "tensor": [[-1.97, -0.1, -0.71], [-0.01, -1.07, -0.09], [-0.59, -0.1, -1.38]]}]}, "ground_state": {"method": "r²SCAN+rVV10", "program": "dft", "energy_above_hull_meV_per_atom": 143, "magnetic_order": "antiferromagnetic"}, "run_times": {"this_property": ["HSE06 single point (50 atoms, 12 k-points, spin-polarised): 47 s on 16 vCPUs (Intel Xeon).", "HSE06 DFPT permittivity and Born charges with their ground state (50 atoms, 12 k-points, further k-points of its own for the field's response, spin-polarised): 8.4 min on 32 vCPUs (Intel Xeon).", "Together these used 4.7 vCPU-hours."]}}